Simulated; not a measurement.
{"material": "amorphous SiO₂/largely crystalline HfO₂ with an oxide layer of 50% W and 50% Zr", "family": "dipole layers between amorphous silica and largely crystalline hafnia", "design": {"dopant": "W", "codopant": "Zr", "share": 50}, "added_cations_1e14_per_cm2": {"W": 3.63, "Zr": 3.63}, "method": "Learned potentials made this structure. NEP89 quenched the two films, and PET-MAD relaxed them, and then, with every mass set to 25 u, melted the middle of the stack at 5000 K, held it at 3200 K for 4.5 ps, cooled it to 1400 K in 9 ps and then to 100 K, and relaxed it. r²SCAN at 500 eV (PAW, Γ point, dipole correction) then relaxed it for up to 12 steps, towards 0.12 eV/Å. Atoms tagged 0 stayed where the potentials put them, and those tagged 2 moved as one body. The undoped stacks' and crystalline oxides' values were calculated beforehand in the DFT code, with the same PAW files. A threshold shift is the vacuum step of a blank, which is the same stack with a layer of HfO₂, less this stack's.", "check_against_measurements": "This method missed its check: for six elements, differences between mean shifts were 0.32 V off, where 0.25 was allowed and predicting no change gives 0.44. That supports a large change's direction, and not its size. The other quantities are unchecked. No measured shift was compared for W. No measured shift was compared for Zr.", "limits": "There is no silicon channel, gate metal or fixed charge, and the layer was put at the interface by hand. The potentials have no explicit long-range electrostatics. PET-MAD's energies favour large dipoles more than r²SCAN's do, so it probably exaggerates differences between layers. The slab's free faces can set its gap. The melt's height is fixed by an assumed volume for each oxide, which the added thickness mostly repeats.", "note": "This is one small glass. Its step scatters from glass to glass by 0.6 to 1.2 V, depending on the layer, so only the mean of many is a prediction. A state's shares are as the DFT code divides it among the atoms, and another division would give other shares.", "zero_of_the_shifts": "The blank only adds HfO₂ to HfO₂, which should shift nothing, yet its vacuum step lies 0.26 ± 0.05 V from that of the stack with no layer, for an unknown cause. So the zero of these shifts is unsure by about that much, and those from the blank were mostly more negative than the measured ones. This layer's mean shift is negative from the blank and positive from the stack with no layer, so the calculation doesn't show which way it moves a threshold.", "threshold_shift_of_all_cells_V": {"mean": -0.053, "standard_error": 0.065, "cells": 128, "mean_from_the_stack_with_no_layer": 0.211}, "r2SCAN": {"vacuum_step_hafnia_less_silica_eV": -1.755, "slab_gap_eV": 2.797, "highest_filled_state_shares": {"O": 0.94, "Si": 0.0, "Hf": 0.04, "W": 0.01, "Zr": 0.0}, "lowest_empty_state_shares": {"O": 0.37, "Si": 0.0, "Hf": 0.04, "W": 0.56, "Zr": 0.03}, "threshold_shift_V": 0.095, "largest_force_left_eV_per_angstrom": 0.062, "dopants": {"W": {"effective_coordination_number": 4.45, "oxygen_bond_angstrom": 1.83, "share_of_its_oxygens_on_Si": 0.0, "share_of_its_oxygens_on_Hf": 0.59}, "Zr": {"effective_coordination_number": 5.12, "oxygen_bond_angstrom": 2.064, "share_of_its_oxygens_on_Si": 0.21, "share_of_its_oxygens_on_Hf": 0.63}}, "Si_O_Si_bridges": 45, "oxygens_on_one_Si": 6, "O_O_bonds": 0}, "structure_from_the_learned_potentials": {"cell_angstrom": [10.5, 10.5, 30.0], "elements": "O O O O O O Si O O O O Si O Si O O O O O O Si Si O O O Si O O Si Si O O Si O O O Si Si O O O Si O Si O Si O O O O O Si Si Si O O Si Si O Si O Si O Si O O O Si O O O Si O Hf Hf O O Hf O Hf Hf O O Hf O O Hf O O O O O Hf Hf Hf O O O O O O Hf O Hf O O O Hf O Hf O Hf Hf Hf O O Hf O O O O O O Hf O O O O O O O O Hf O O O Hf Hf O O Hf Hf O O O O W O O O O O O O W O Zr W Zr Zr O O O O O O W Zr O O O O", "tags": "0111001010010010101010111001010000101100101101000110011100100100110111011222112211222222211111112221222212221112211111212111122211211221212221111111111111111111111111111111", "positions_angstrom": [[5.513, 0.102, 5.562], [9.668, 0.638, 9.843], [10.43, 6.546, 12.225], [6.146, 7.048, 10.5], [1.048, 9.253, 6.326], [4.401, 6.578, 8.45], [4.294, 3.659, 9.696], [0.268, 1.223, 5.521], [5.654, 1.064, 12.518], [9.171, 1.807, 7.507], [7.974, 6.078, 5.393], [4.291, 1.905, 12.3], [6.774, 4.021, 6.371], [9.333, 6.546, 8.134], [8.151, 0.463, 11.988], [2.059, 8.61, 8.639], [9.497, 8.869, 11.13], [5.366, 3.629, 8.453], [9.354, 6.627, 9.754], [2.837, 3.448, 9.012], [5.139, 7.676, 9.39], [8.251, 4.642, 6.171], [4.072, 5.014, 10.605], [8.049, 6.898, 12.174], [3.941, 3.117, 13.294], [6.03, 10.327, 8.576], [4.247, 4.987, 6.408], [6.366, 0.149, 10.105], [10.263, 1.562, 8.66], [2.492, 8.342, 10.158], [8.074, 7.434, 7.58], [4.642, 2.486, 6.154], [9.298, 1.867, 5.887], [9.106, 3.44, 5.449], [0.265, 0.467, 12.277], [2.879, 0.58, 6.061], [6.612, 0.068, 11.717], [2.648, 5.495, 11.288], [4.71, 0.629, 8.035], [7.489, 8.835, 5.466], [6.02, 0.776, 15.188], [4.408, 0.924, 6.445], [1.555, 4.289, 11.08], [1.77, 0.477, 11.654], [7.22, 0.104, 7.522], [5.855, 6.144, 14.782], [5.75, 8.758, 8.339], [9.016, 5.047, 7.561], [2.831, 7.26, 6.505], [0.545, 4.456, 14.02], [1.854, 9.473, 11.078], [1.318, 0.357, 6.441], [1.547, 7.996, 7.232], [1.574, 3.126, 9.962], [2.098, 6.833, 10.554], [1.78, 1.639, 10.543], [7.268, 7.373, 6.146], [4.265, 6.544, 6.828], [6.391, 9.037, 12.218], [5.257, 3.793, 6.84], [1.049, 0.831, 7.978], [6.504, 7.447, 12.041], [5.643, 7.14, 6.186], [7.098, 10.354, 5.911], [4.516, 2.468, 10.772], [4.089, 8.495, 10.307], [0.276, 7.023, 7.514], [9.532, 10.49, 11.324], [5.716, 6.743, 13.277], [0.173, 3.047, 9.182], [8.124, 0.929, 5.249], [9.386, 7.27, 11.237], [1.904, 1.218, 18.905], [0.528, 1.889, 24.32], [0.529, 7.144, 24.319], [5.781, 3.042, 24.742], [4.353, 7.294, 18.802], [3.765, 0.698, 20.657], [9.282, 8.293, 24.743], [9.279, 9.729, 23.215], [0.671, 0.513, 20.553], [9.363, 10.029, 21.159], [2.273, 8.291, 24.745], [7.528, 7.145, 24.324], [7.528, 0.64, 22.734], [4.028, 0.639, 22.732], [2.279, 4.478, 23.222], [5.779, 8.293, 24.751], [9.279, 5.851, 24.692], [4.458, 5.289, 15.118], [5.814, 4.784, 20.838], [2.268, 7.188, 20.48], [7.594, 6.117, 20.58], [4.064, 6.141, 20.603], [7.787, 0.761, 20.666], [9.223, 4.767, 21.098], [7.532, 3.366, 22.927], [4.028, 5.891, 22.737], [0.532, 5.882, 22.739], [5.814, 7.366, 20.915], [0.53, 3.356, 22.93], [4.028, 7.142, 24.323], [5.776, 0.602, 24.689], [2.277, 9.726, 23.214], [5.746, 10.337, 20.989], [0.528, 8.606, 22.92], [2.281, 5.849, 24.693], [5.78, 4.482, 23.218], [2.865, 3.061, 17.559], [4.006, 6.014, 17.169], [2.061, 5.216, 16.314], [5.778, 9.73, 23.219], [9.282, 4.48, 23.221], [9.238, 3.275, 18.833], [2.014, 2.469, 15.145], [0.558, 4.181, 19.315], [2.402, 3.242, 19.585], [7.892, 4.874, 18.842], [2.276, 3.038, 24.75], [7.3, 2.538, 19.86], [4.029, 3.364, 22.933], [5.607, 1.971, 17.714], [2.33, 4.749, 21.118], [5.789, 3.58, 19.059], [2.455, 7.524, 17.113], [9.277, 0.599, 24.687], [4.029, 8.613, 22.934], [0.528, 0.632, 22.735], [9.766, 4.944, 16.791], [3.42, 0.497, 16.502], [7.527, 5.892, 22.739], [0.194, 2.441, 17.305], [7.518, 6.068, 17.146], [9.279, 3.041, 24.747], [5.777, 5.851, 24.692], [8.312, 2.219, 17.385], [7.529, 1.896, 24.316], [0.478, 5.836, 20.564], [7.528, 8.613, 22.932], [2.277, 0.597, 24.686], [4.028, 1.892, 24.318], [9.138, 8.598, 18.721], [2.272, 9.824, 21.11], [9.322, 7.221, 20.355], [9.199, 7.312, 17.175], [0.203, 6.97, 15.169], [1.942, 1.706, 16.739], [9.627, 1.762, 20.067], [3.924, 9.793, 19.16], [7.209, 7.328, 18.755], [9.087, 1.278, 14.862], [5.862, 9.514, 17.366], [4.351, 2.49, 19.976], [3.08, 0.806, 12.522], [9.462, 1.032, 16.499], [2.115, 1.954, 21.165], [9.731, 5.754, 13.888], [0.543, 6.204, 16.811], [2.327, 8.458, 18.91], [5.764, 8.809, 19.403], [7.596, 9.808, 19.331], [5.795, 4.906, 17.5], [0.488, 9.394, 19.088], [7.448, 5.626, 14.981], [0.666, 6.682, 18.589], [5.78, 7.035, 16.178], [5.263, 0.549, 16.692], [2.684, 4.329, 14.282], [2.796, 5.702, 12.863], [0.76, 0.27, 16.4], [3.753, 4.89, 18.985], [8.846, 9.961, 17.118]]}, "structure_after_r2SCAN": {"cell_angstrom": [10.5, 10.5, 30.0], "elements": "O O O O O O Si O O O O Si O Si O O O O O O Si Si O O O Si O O Si Si O O Si O O O Si Si O O O Si O Si O Si O O O O O Si Si Si O O Si Si O Si O Si O Si O O O Si O O O Si O Hf Hf O O Hf O Hf Hf O O Hf O O Hf O O O O O Hf Hf Hf O O O O O O Hf O Hf O O O Hf O Hf O Hf Hf Hf O O Hf O O O O O O Hf O O O O O O O O Hf O O O Hf Hf O O Hf Hf O O O O W O O O O O O O W O Zr W Zr Zr O O O O O O W Zr O O O O", "tags": "0111001010010010101010111001010000101100101101000110011100100100110111011222112211222222211111112221222212221112211111212111122211211221212221111111111111111111111111111111", "positions_angstrom": [[5.513, 0.102, 5.562], [9.68, 0.642, 9.845], [10.538, 6.543, 12.212], [6.19, 7.026, 10.467], [1.048, 9.253, 6.326], [4.401, 6.578, 8.45], [4.3, 3.642, 9.681], [0.268, 1.223, 5.521], [5.721, 1.043, 12.498], [9.171, 1.807, 7.507], [7.974, 6.078, 5.393], [4.377, 1.898, 12.249], [6.774, 4.021, 6.371], [9.333, 6.546, 8.134], [8.21, 0.41, 11.99], [2.059, 8.61, 8.639], [9.634, 8.865, 11.099], [5.366, 3.629, 8.453], [9.41, 6.615, 9.747], [2.837, 3.448, 9.012], [5.162, 7.664, 9.382], [8.251, 4.642, 6.171], [4.115, 4.993, 10.593], [8.149, 6.943, 12.107], [4.159, 3.162, 13.211], [6.03, 10.327, 8.576], [4.247, 4.987, 6.408], [6.411, 0.149, 10.093], [10.263, 1.562, 8.66], [2.529, 8.349, 10.151], [8.074, 7.434, 7.58], [4.642, 2.486, 6.154], [9.298, 1.867, 5.887], [9.106, 3.44, 5.449], [0.323, 0.472, 12.274], [2.879, 0.58, 6.061], [6.672, 0.043, 11.696], [2.707, 5.501, 11.28], [4.71, 0.629, 8.035], [7.489, 8.835, 5.466], [6.447, 0.707, 15.087], [4.408, 0.924, 6.445], [1.604, 4.297, 11.098], [1.828, 0.492, 11.656], [7.22, 0.104, 7.522], [6.181, 6.104, 14.729], [5.75, 8.758, 8.339], [9.016, 5.047, 7.561], [2.831, 7.26, 6.505], [0.805, 4.444, 14.042], [1.933, 9.492, 11.083], [1.318, 0.357, 6.441], [1.547, 7.996, 7.232], [1.584, 3.133, 9.974], [2.146, 6.834, 10.546], [1.809, 1.648, 10.543], [7.268, 7.373, 6.146], [4.265, 6.544, 6.828], [6.427, 9.018, 12.184], [5.257, 3.793, 6.84], [1.049, 0.831, 7.978], [6.606, 7.438, 11.987], [5.643, 7.14, 6.186], [7.098, 10.354, 5.911], [4.556, 2.423, 10.713], [4.125, 8.486, 10.305], [0.276, 7.023, 7.514], [9.602, 10.478, 11.319], [5.907, 6.706, 13.255], [0.179, 3.042, 9.202], [8.124, 0.929, 5.249], [9.493, 7.272, 11.22], [2.359, 1.213, 18.793], [1.0, 1.886, 24.217], [1.0, 7.141, 24.216], [6.253, 3.04, 24.639], [4.803, 7.291, 18.739], [4.24, 0.7, 20.556], [9.754, 8.291, 24.64], [9.751, 9.726, 23.112], [1.127, 0.512, 20.45], [9.836, 10.033, 21.067], [2.745, 8.289, 24.642], [8.0, 7.143, 24.22], [8.0, 0.637, 22.631], [4.499, 0.637, 22.629], [2.75, 4.475, 23.119], [6.25, 8.29, 24.648], [9.75, 5.849, 24.589], [4.805, 5.232, 15.092], [6.268, 4.77, 20.725], [2.709, 7.171, 20.366], [8.04, 6.099, 20.485], [4.523, 6.131, 20.508], [8.258, 0.742, 20.562], [9.693, 4.752, 20.994], [8.004, 3.363, 22.824], [4.5, 5.888, 22.634], [1.003, 5.88, 22.636], [6.269, 7.364, 20.848], [1.002, 3.354, 22.826], [4.5, 7.139, 24.22], [6.247, 0.599, 24.586], [2.749, 9.724, 23.11], [6.215, 10.337, 20.893], [1.0, 8.604, 22.817], [2.753, 5.847, 24.59], [6.252, 4.48, 23.114], [3.338, 3.045, 17.448], [4.404, 6.0, 17.111], [2.426, 5.216, 16.294], [6.25, 9.728, 23.116], [9.754, 4.478, 23.118], [9.705, 3.274, 18.721], [2.386, 2.469, 15.087], [1.026, 4.233, 19.175], [2.851, 3.246, 19.477], [8.35, 4.866, 18.742], [2.748, 3.036, 24.647], [7.769, 2.519, 19.751], [4.5, 3.362, 22.83], [6.072, 1.916, 17.611], [2.786, 4.738, 21.02], [6.252, 3.537, 18.948], [2.9, 7.518, 17.062], [9.749, 0.596, 24.584], [4.501, 8.611, 22.831], [1.0, 0.63, 22.632], [10.14, 4.962, 16.659], [3.848, 0.47, 16.396], [7.999, 5.889, 22.636], [0.636, 2.433, 17.226], [7.918, 6.061, 17.069], [9.75, 3.038, 24.644], [6.248, 5.848, 24.588], [8.76, 2.259, 17.257], [8.001, 1.893, 24.213], [0.928, 5.853, 20.462], [7.999, 8.611, 22.829], [2.749, 0.594, 24.582], [4.499, 1.889, 24.215], [9.614, 8.561, 18.641], [2.745, 9.824, 20.998], [9.752, 7.221, 20.309], [9.565, 7.338, 17.043], [0.63, 7.001, 15.104], [2.377, 1.685, 16.677], [10.092, 1.744, 19.932], [4.4, 9.811, 19.052], [7.644, 7.298, 18.685], [9.457, 1.18, 14.771], [6.328, 9.48, 17.28], [4.801, 2.489, 19.868], [3.13, 0.861, 12.526], [9.888, 1.022, 16.404], [2.579, 1.951, 21.049], [10.004, 5.75, 13.927], [0.918, 6.224, 16.726], [2.792, 8.483, 18.83], [6.225, 8.792, 19.318], [8.068, 9.758, 19.271], [6.225, 4.884, 17.427], [0.945, 9.412, 19.001], [7.796, 5.622, 14.885], [0.999, 6.787, 18.493], [6.14, 7.006, 16.114], [5.694, 0.497, 16.596], [2.968, 4.352, 14.259], [2.939, 5.729, 12.847], [1.179, 0.271, 16.281], [4.178, 4.886, 18.899], [9.295, 9.98, 17.093]]}, "run_times": ["melt and quench of 2 cells with the learned potential PET-MAD, 64 runs (172 atoms): 2,809 to 6,011 s each on 4 vCPUs (AMD EPYC, Intel Xeon).", "r²SCAN relaxation, 128 runs (172 atoms): 131 to 934 s each on 16 vCPUs (AMD EPYC, Intel Xeon).", "HSE06 single point, 4 runs (172 atoms): 763 to 1,164 s each on 16 vCPUs (Intel Xeon)."]}